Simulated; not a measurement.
{"formula": "Ba3TiS5", "space_group": "I4/mcm", "property": "orbital make-up of the electronic states", "method": {"name": "r²SCAN+rVV10, with Löwdin's projections of the states", "program": "our DFT code", "known_error": "In our tests on 61 crystals, our DFT code and VASP agreed within 0.05 eV on a centre and 1 point on a share nine times in ten, but another choice of orbitals often changes a share by 10 to 60% of itself, and typically moves a centre by 0.1 eV, or by 0.3 for an early metal's d and 0.7 for a metal's p."}, "notes": ["Our DFT code projects the states on free atoms' orbitals, made orthogonal by Löwdin's method, and our own script averages over energy, so counts and shares are approximate.", "A shell's centre is the mean energy of the middle 80% of its filled states, over all its element's atoms, and its marks are the means around their 10% and 90% points. Its count includes its share of the bonds, so a formally empty shell has one too.", "Energies are from the valence-band top, and states are counted down to −17 eV. A shell may have gaps between its marks, so its centre is a mean and needn't be a level. Weight in a distant band can pull a mark far out, and the centre too.", "The shares of the highest filled and the lowest empty state are means over any states that are degenerate with them. Those within 0.3 eV can differ, since a flatter band nearby can outweigh that state.", "The rest of the states lies in shells that aren't named, such as most elements' outer s, or in no orbital, as between the atoms. Most metals' empty p shells aren't projected on, so their neighbours' counts and shares take in part of that weight.", "The empty d shell of Ba is projected on for the shares, and not for the counts.", "The d shell of Ba is wide enough to take in part of the neighbours' states, so its weight in the filled states can be too high.", "These states are calculated without spin–orbit coupling, which would split Ba 5p.", "The remaining notes are on the crystal's structure and ground state.", "The gap in r²SCAN+rVV10 is typically 20 to 30% too narrow, by our tests."], "values": {"filled_shells": {"Ba 5p": {"electrons_per_atom": 6.0, "centre_eV": -12.37, "lower_mark_eV": -13.1, "upper_mark_eV": -11.3}, "Ti 3d": {"electrons_per_atom": 2.7, "centre_eV": null, "lower_mark_eV": null, "upper_mark_eV": -1.7}, "S 3p": {"electrons_per_atom": 5.1, "centre_eV": -2.08, "lower_mark_eV": -3.2, "upper_mark_eV": -0.6}}, "shares_within_0.3_eV_of_the_valence_band_top_percent": {"S 3p": 90, "Ba 5d": 6, "Ti 3d": 1, "the rest": 3}, "shares_within_0.3_eV_of_the_conduction_band_bottom_percent": {"Ti 3d": 52, "Ba 5d": 31, "S 3p": 10, "the rest": 7}, "shares_of_the_highest_filled_state_percent": {"S 3p": 97, "Ba 5d": 1, "the rest": 2}, "shares_of_the_lowest_empty_state_percent": {"Ba 5d": 44, "Ti 3d": 39, "S 3p": 7, "the rest": 9}}, "structure": {"cell": {"a": 8.421, "c": 13.867}, "sites": [["Ba", "4a", 0, 0, 0.25], ["Ba", "8h", 0.1612, 0.6612, 0], ["Ti", "4b", 0, 0.5, 0.25], ["S", "4c", 0, 0, 0], ["S", "16l", 0.1492, 0.6492, 0.3479]], "relaxed_in": "r²SCAN+rVV10", "starting_structure": "a measured one from the Crystallography Open Database"}, "ground_state": {"method": "r²SCAN+rVV10", "program": "our DFT code", "energy_above_hull_meV_per_atom": 0, "magnetic_order": "none"}, "notes_on_the_results": {"notes": ["Part of Ti 3d lies far down, among the s bands, which pull its lower mark down to −6.8 eV, and can pull its centre too, which comes out at −2.69 eV, so neither is given as a value.", "The highest energy at which Ba 5p holds most of the states is −11.90 eV, with no empty range between that and the next filled states."]}, "run_times": {"this_property": ["Our DFT code, r²SCAN+rVV10 single point with density of states, 2 runs (18 atoms, 4×4×4 k-mesh, 8×8×8 k-mesh for the density of states): 23 to 48 s each on 16 vCPUs (AMD EPYC).", "Of these, the runs added for the analysis of the shells used 13 vCPU-minutes.", "Of these, the runs added for the analysis of the band edges used 6.1 vCPU-minutes."]}}